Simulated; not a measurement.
{"formula": "Be2Sn2AsP3", "space_group": "C2", "property": "surface energy and band edges", "of": {"face": "(1 1 -1)", "terminations": ["P, with Be at 0.13 Å beneath it as cut", "P, with BeSn at 0.19 Å beneath it as cut"]}, "method": {"name": "r²SCAN on a slab, with HSE06 for the band edges that are marked so", "program": "dft", "known_error": "In our tests on ten faces, ionisation energies were on average 0.4 eV off in HSE06 and 0.8 in r²SCAN, and up to 1.1 and 1.7 too low (MgO), and seven faces' affinities 0.3 and 0.4 eV off on average, and up to 0.9 and 1.2; the surface energy is untested."}, "notes": ["The band edges are the crystal's own, and leave out the face's states in the gap, which either side may hold.", "The cut breaks 4.7 Be–P (2.19 to 2.20 Å), 2.4 Sn–As (2.59 Å) and 2.4 Sn–P (2.53 Å) bonds per nm², for the two new faces together.", "The slab's two sides differ, so its energy and stress are their means, and any pair of numbers is in the order of the terminations.", "The slab is bare and stoichiometric. A learned potential (PET-OMat) chose its cut and starting positions, from which r²SCAN relaxed it, with its middle held. A reconstruction may have been missed.", "The values leave out spin–orbit coupling."], "structure": {"cell": {"a": 12.241, "b": 5.459, "c": 5.459, "beta": 116.31}, "sites": [["Be", "4c", 0.1285, 0, 0.3872], ["Sn", "4c", 0.1259, 0.5118, 0.872], ["As", "2a", 0, 0.2001, 0], ["P", "2b", 0, 0.8081, 0.5], ["P", "4c", 0.2499, 0.2562, 0.7005]], "relaxed_in": "r²SCAN", "starting_structure": "a calculated one from the Open Quantum Materials Database", "slab": {"atoms": 40, "thickness_A": 19.3, "surface_cell": {"a": 6.7, "b": 6.71, "gamma": 109.7}}}, "values": {"mean_surface_energy_J_per_m2": 0.96, "ionisation_energy_eV": [5.21, 5.34], "electron_affinity_eV": [4.14, 4.27], "ionisation_energy_hse06_eV": [5.4, 5.54], "electron_affinity_hse06_eV": [3.93, 4.07], "empty_surface_states_below_conduction_bottom_eV": 0.49, "mean_tensile_surface_stress_averaged_over_directions_N_per_m": 0.5, "outer_atoms_move_out_from_slab_middle_A": [{"P": 0.03}, {"P": 0.05}]}, "ground_state": {"method": "r²SCAN", "program": "dft", "energy_above_hull_meV_per_atom": 6, "magnetic_order": "none"}, "notes_on_the_results": {"notes": ["Another cut of this face gives 0.94 J/m², as the mean of its two sides.", "The remaining notes are on the crystal's structure and ground state.", "At its size, the gap in r²SCAN is typically 20 to 40% too narrow, by our tests, and can be under half the real one."]}, "run_times": {"this_property": ["The learned potential PET-OMat, first guess at the structure, which DFT may not use (8 atoms): 11 s on 4 vCPUs (AMD EPYC).", "The learned potential PET-OMat, screening and relaxations of candidate slabs, 5 runs (at most 128 atoms): from 63 s (1 face) to 7.2 min (15 faces) on 16 vCPUs (AMD EPYC), summing to 13 min.", "r²SCAN single point, 30 runs: from 11 s (16 atoms, 126 k-points) to 5.0 min (80 atoms, 54 k-points, cell with vacuum) on 16 vCPUs (AMD EPYC), summing to 26 min.", "r²SCAN single point, 8 runs: from 10 s (8 atoms, 60 k-points) to 64 s (24 atoms, 9 k-points, cell with vacuum) on 4 vCPUs (AMD EPYC), summing to 4.2 min.", "r²SCAN relaxation in a fixed cell, 10 runs (cell with vacuum): from 16 s (24 atoms, 9 k-points, 5 steps) to 2.2 min (80 atoms, 10 k-points, 7 steps) on 16 vCPUs (AMD EPYC), summing to 9.5 min.", "r²SCAN single point with band energies, 5 runs (cell with vacuum): from 72 s (40 atoms, 25 k-points, bands at 20 k-points) to 2.5 min (80 atoms, 18 k-points, bands at 18 k-points) on 16 vCPUs (AMD EPYC), summing to 9.4 min.", "r²SCAN single point with band energies, 2 runs (8 atoms, bands at 1 k-point): 8 s (50 k-points) and 11 s (5×5×5 k-mesh) on 4 vCPUs (AMD EPYC).", "HSE06 single point with band energies (8 atoms, 5×5×5 k-mesh, bands at 4 k-points): 34 s on 16 vCPUs (AMD EPYC).", "HSE06 single point, 5 runs (cell with vacuum): from 3.4 min (24 atoms, 9 k-points) to 39 min (48 atoms, 6 k-points) on 16 vCPUs (AMD EPYC), summing to 88 min.", "Together these used 39 vCPU-hours.", "These runs were for 8 cuts of its faces together."]}}